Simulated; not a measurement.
{"formula": "Ca2La3Mg2", "space_group": "Cmmm", "property": "relaxed structure and formation energy", "method": {"name": "r²SCAN", "program": "dft", "known_error": "On alloys and other crystals with few anions or none in our tests, it missed measured formation enthalpies by 0.05 eV per atom and volumes by 1.5% on average. Its competing phases and elements may have used any of our builds. Put on one zero, their energies agreed within 0.13 meV per atom in nine of ten, but about one magnetic run in fifty ended in another state."}, "notes": ["A learned potential took the relaxation's first steps, and DFT finished it. No distortion of lower symmetry was looked for, except any that an order of spins or orbitals brings, so the crystal may be unstable against one.", "The states at the Fermi level are averaged over about 0.1 eV.", "A label such as La1 counts that element's sites, in the structure's order."], "structure": {"cell": {"a": 3.871, "b": 34.101, "c": 3.781}, "sites": [["Ca", "4i", 0, 0.2009, 0], ["La", "2c", 0.5, 0, 0.5], ["La", "4i", 0, 0.076, 0], ["Mg", "4j", 0, 0.3604, 0.5]], "relaxed_in": "r²SCAN", "before_relaxation": {"source": "a calculated one from the Alexandria database", "space_group": "Cmmm", "cell": {"a": 3.807, "b": 34.216, "c": 3.742}, "sites": [["Ca", "4i", 0, 0.201, 0], ["La", "2c", 0.5, 0, 0.5], ["La", "4i", 0, 0.0744, 0], ["Mg", "4j", 0, 0.3613, 0.5]]}}, "values": {"formation_energy_eV_per_atom": null, "cohesive_energy_eV_per_atom": 2.78, "band_gap_eV": 0.0, "states_at_fermi_level_per_eV_per_atom": 1.04, "unenhanced_sommerfeld_coefficient_mJ_per_K2_per_mol_of_atoms": 2.44, "density_g_per_cm3": 3.63, "volume_Å3_per_atom": 35.65, "magnetic_order": "antiferromagnetic", "kind_of_order_is_decided_in_this_method": true, "net_moment_μB_per_formula_unit": 0.0, "dimensions_of_bonding": 3, "is_polar": false, "nearest_neighbours_Å": {"Ca–Mg": 3.42, "La–Mg": 3.47, "La–La": 3.75}, "neighbours": {"Ca": "4 Mg at 3.42 Å and 6 Ca (2 at 3.78 and 4 at 3.87 Å)", "La1": "12 La (8 at 3.75, 2 at 3.78 and 2 at 3.87 Å) [cuboctahedron]", "La2": "4 Mg at 3.47 Å and 8 La (4 at 3.75, 2 at 3.78 and 2 at 3.87 Å)", "Mg": "4 Ca at 3.42 Å and 4 La at 3.47 Å"}, "shortest_distances_of_other_pairs_Å": {"Mg–Mg": 3.78}, "energy_above_hull_meV_per_atom": null}, "notes_on_the_results": {"notes": ["The energy above the hull has no value, since the competing phases weren't searched for spins that no one atom holds, which could lower them too. Nor were the elements, so the formation energy, which such spins could change by much of its size, has no value either.", "The spin density's absolute value adds up to 2.19 μB per formula unit, and the moments within atomic spheres, without their signs, to 0.62. Before it's relaxed, this state lies 6.2 meV per atom below the one without spin. Another pattern of the spins is too close in energy to rank, so the pattern is in doubt, and with it the bands near the Fermi level. DFT often gives a metal weak moments that the real one lacks, so this one's may not be real.", "In a separate calculation of its elastic constants, without spin, a strained cell relaxed to 11 meV per atom below this state, so the crystal would distort."]}, "run_times": {"relaxation_and_ground_state": ["The learned potential PET-MAD, first guess at the structure, which DFT may not use (7 atoms): 17 s on 4 vCPUs (AMD EPYC).", "r²SCAN single point, 9 runs (7 atoms): from 9 s (160 k-points, light settings) to 29 s (160 k-points, spin-polarised, light settings) on 4 vCPUs (AMD EPYC), summing to 2.9 min.", "r²SCAN single point, 4 runs (14 atoms, spin-polarised, light settings): from 13 s (80 k-points) to 22 s (98 k-points) on 16 vCPUs (AMD EPYC), summing to 72 s.", "r²SCAN relaxation, 3 runs (7 atoms): from 28 s (360 k-points, 7 steps) to 39 s (160 k-points, spin-polarised, 9 steps) on 16 vCPUs (AMD EPYC), summing to 1.7 min.", "r²SCAN single point, 25 runs: from 11 s (7 atoms, 160 k-points, light settings) to 8.0 min (7 atoms, 392 k-points, spin-polarised) on 4 vCPUs (Intel Xeon), summing to 47 min.", "r²SCAN relaxation, 2 runs (7 atoms, spin-polarised): 4.7 min (160 k-points, 7 steps) and 7.4 min (392 k-points, 5 steps) on 4 vCPUs (Intel Xeon).", "r²SCAN single point with band energies (7 atoms, 392 k-points, bands at 188 k-points, spin-polarised): 11 min on 4 vCPUs (Intel Xeon).", "Together these used 5.7 vCPU-hours."]}}